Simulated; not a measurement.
{"material": "amorphous Zn₅₀Al₃₄Ga₁₆ oxide", "family": "amorphous oxide semiconductors", "design": {"base": "Zn", "second": "Ga", "second_percent": 16, "third": "Al", "third_percent": 34, "fourth": null, "fourth_percent": 0}, "nominal_atomic_percent": {"Al": 15.11, "Ga": 7.11, "O": 55.56, "Zn": 22.22}, "method": "One cell of this glass, which learned potentials quenched from the melt and DFT then relaxed. One cell's values scatter about the glass's. Springs kept the hot anions from pairing. So fast a quench leaves more disorder than a real glass has, and the composition may really crystallise or unmix. VASP then calculated the cells in r²SCAN+rVV10 at one k-point, without spin. A cell counts as relaxed if no force is over 0.15 eV/Å. A learned potential proposes how the ions follow a strain or a field, and directions in which it slides are pinned. That can leave one cell's modulus a fifth too high. The moduli are Voigt's averages, an upper bound. Neighbours are counted within 1.32 times the cation's usual distance to its three nearest anions, and their means are over the cations. The mean bond length averages each kind of bond's median. The formation energy is from the elements' crystals and molecules, whose runs had their own cutoff and k-meshes, with no correction. The electrons' responses are plain r²SCAN's. The spectrum is of independent electrons on a finer mesh, with the empty bands raised by HSE06's shift. Tauc's line is fitted where α is 30,000 to 200,000 per cm, and no gap is given where it ends well below the cells' lowest transitions. The index is at 633 nm, from ε∞ in a finite field, with that spectrum's dispersion.", "check_against_measurements": {"summary": "Against measurements on dense films and bulk glasses of oxides and oxynitrides, this method's mean error, and its root-mean-square error in a change, were: density 1% low and 5% (45 cases); Young's modulus 18% low and 21% (29 cases); index 1% high and 3% (34 cases); dielectric constant κ 3% low and 37% (76 cases); Tauc gap 13% low and 23% (31 cases, and 1 with no value). Over amorphous materials of all sorts, they were 1% high and 2% for 50 bond lengths, and 1% high and 13% for 53 coordination numbers. No formation energy or thermal conductivity was compared.", "properties": {"density": {"bar": "met", "least_change_taken_as_resolved": "12%"}, "Young's modulus": {"bar": "missed, with an error in a change of 21% (23% among films), against a bar of 11% and 64% for predicting no change", "least_change_taken_as_resolved": "26%"}, "refractive index": {"bar": "missed, with an error in a change of 4.1% among films, against a bar of 3.5% and 19% for predicting no change", "least_change_taken_as_resolved": "7%"}, "dielectric constant κ": {"bar": "missed, with an error in a change of 37% (45% among films), against a bar of 15% and 90% for predicting no change", "least_change_taken_as_resolved": "57%"}, "mean bond length": {"bar": "missed, with an error in a change of 2.7% among films, against a bar of 2% and 22% for predicting no change", "least_change_taken_as_resolved": "4%"}, "mean coordination number": {"bar": "missed, with an error in a change of 13% (15% among films), against a bar of 10% and 69% for predicting no change", "least_change_taken_as_resolved": "17%"}}}, "atoms_in_the_cell": {"Al": 15, "Ga": 7, "O": 55, "Zn": 22}, "density_g_per_cm3": 4.359, "youngs_modulus_gpa": 105.715, "mean_coordination": 4.159, "mean_bond_length_angstrom": 1.886, "formation_energy_ev_per_atom": -2.247, "bulk_modulus_gpa": 103.395, "shear_modulus_gpa": 39.755, "failures": [], "structure_from_the_learned_potential": {"cubic_cell_side_angstrom": 10.72, "positions_angstrom": {"Al": [[1.734, 6.732, 0.009], [2.339, 1.921, 1.458], [8.614, 10.086, 7.895], [1.001, 10.107, 8.342], [4.319, 6.092, 4.847], [5.369, 0.632, 2.275], [3.602, 9.215, 10.469], [8.438, 4.66, 8.505], [6.259, 4.05, 10.398], [3.131, 3.096, 4.435], [10.005, 0.663, 1.686], [7.197, 1.945, 0.917], [3.31, 4.132, 9.829], [9.376, 7.584, 9.774], [5.709, 8.732, 7.514]], "Ga": [[1.773, 5.418, 6.0], [6.541, 2.912, 4.103], [4.889, 6.819, 10.049], [2.892, 7.899, 2.692], [9.103, 0.776, 4.928], [8.669, 8.378, 1.915], [7.662, 5.434, 5.377]], "O": [[9.661, 3.356, 8.749], [2.765, 9.064, 1.301], [10.187, 2.119, 5.708], [7.619, 4.374, 3.885], [4.723, 5.03, 10.601], [4.89, 2.969, 4.95], [8.883, 1.472, 0.615], [2.752, 1.291, 5.096], [5.134, 8.283, 0.331], [8.927, 6.807, 5.438], [7.995, 1.142, 8.055], [6.118, 2.316, 10.225], [6.385, 8.99, 5.885], [9.102, 8.323, 8.175], [0.913, 0.986, 1.152], [3.365, 4.882, 4.009], [2.131, 6.499, 1.729], [2.873, 2.611, 10.597], [1.834, 5.082, 10.068], [9.071, 10.068, 6.06], [9.732, 1.251, 3.301], [9.331, 5.897, 9.306], [1.99, 3.624, 5.771], [7.436, 1.618, 5.159], [3.98, 4.036, 8.187], [0.687, 5.794, 7.407], [6.858, 9.667, 8.53], [1.985, 9.922, 9.777], [6.258, 2.159, 2.483], [8.159, 8.221, 0.147], [7.643, 8.92, 3.341], [5.152, 10.521, 3.832], [10.018, 9.633, 1.745], [5.867, 5.78, 5.68], [9.128, 6.669, 2.331], [3.077, 7.463, 9.721], [3.347, 6.368, 6.343], [7.525, 3.887, 0.877], [10.51, 4.527, 3.045], [6.561, 0.162, 1.09], [2.112, 9.132, 3.855], [4.497, 10.588, 9.785], [3.667, 0.935, 2.016], [2.069, 2.923, 2.922], [4.412, 7.405, 3.663], [4.02, 9.164, 7.199], [1.937, 0.828, 7.76], [1.139, 8.709, 7.225], [1.113, 6.614, 4.715], [5.504, 7.156, 8.343], [5.142, 1.086, 7.103], [8.261, 4.419, 6.763], [0.309, 7.692, 10.441], [6.758, 4.732, 8.894], [10.131, 10.642, 8.769]], "Zn": [[3.074, 0.029, 3.667], [4.597, 2.865, 6.869], [6.048, 0.876, 8.871], [8.626, 2.525, 6.891], [1.74, 4.965, 2.808], [8.187, 8.573, 5.173], [1.235, 1.953, 6.393], [9.392, 1.598, 9.492], [0.925, 9.49, 0.704], [0.003, 2.857, 3.847], [10.136, 7.166, 7.089], [5.813, 8.677, 3.846], [0.286, 4.755, 8.989], [6.066, 0.261, 5.571], [2.867, 7.703, 7.73], [10.169, 6.347, 3.855], [8.618, 4.815, 2.122], [3.463, 0.156, 6.616], [5.377, 5.389, 7.562], [3.003, 1.006, 9.505], [6.647, 9.422, 10.558], [1.474, 8.425, 5.408]]}}, "structure_relaxed_by_dft": {"cubic_cell_side_angstrom": 10.695, "positions_angstrom": {"Al": [[1.723, 6.721, 0.006], [2.337, 1.908, 1.434], [8.595, 10.048, 7.872], [1.002, 10.076, 8.341], [4.31, 6.074, 4.829], [5.366, 0.622, 2.27], [3.605, 9.182, 10.466], [8.41, 4.652, 8.499], [6.231, 4.037, 10.378], [3.125, 3.086, 4.408], [9.983, 0.669, 1.683], [7.185, 1.943, 0.915], [3.296, 4.119, 9.807], [9.352, 7.573, 9.753], [5.688, 8.717, 7.494]], "Ga": [[1.769, 5.407, 5.983], [6.53, 2.913, 4.094], [4.889, 6.791, 10.046], [2.834, 7.886, 2.719], [9.098, 0.767, 4.913], [8.634, 8.368, 1.91], [7.665, 5.431, 5.358]], "O": [[9.627, 3.344, 8.74], [2.759, 9.047, 1.316], [10.167, 2.123, 5.703], [7.628, 4.363, 3.868], [4.697, 4.999, 10.6], [4.873, 2.971, 4.935], [8.867, 1.479, 0.613], [2.742, 1.29, 5.073], [5.129, 8.254, 0.366], [8.939, 6.792, 5.419], [7.98, 1.127, 8.028], [6.097, 2.304, 10.2], [6.379, 8.969, 5.872], [9.074, 8.295, 8.15], [0.911, 0.974, 1.129], [3.359, 4.872, 3.981], [2.097, 6.488, 1.725], [2.861, 2.594, 10.555], [1.826, 5.068, 10.056], [9.08, 10.034, 6.047], [9.717, 1.267, 3.29], [9.314, 5.885, 9.293], [1.985, 3.611, 5.74], [7.428, 1.618, 5.153], [3.963, 4.034, 8.169], [0.689, 5.762, 7.399], [6.848, 9.638, 8.496], [2.005, 9.889, 9.758], [6.244, 2.153, 2.474], [8.128, 8.202, 0.14], [7.611, 8.913, 3.339], [5.128, 10.505, 3.831], [9.995, 9.616, 1.757], [5.865, 5.78, 5.649], [9.112, 6.658, 2.322], [3.078, 7.44, 9.713], [3.364, 6.326, 6.343], [7.506, 3.878, 0.873], [10.498, 4.518, 3.025], [6.569, 0.158, 1.095], [2.037, 9.154, 3.845], [4.515, 10.531, 9.754], [3.671, 0.927, 1.975], [2.078, 2.904, 2.895], [4.368, 7.406, 3.674], [4.003, 9.135, 7.156], [1.929, 0.823, 7.751], [1.136, 8.677, 7.235], [1.129, 6.643, 4.716], [5.484, 7.152, 8.332], [5.115, 1.085, 7.087], [8.245, 4.416, 6.756], [0.307, 7.69, 10.413], [6.727, 4.738, 8.879], [10.103, 10.594, 8.772]], "Zn": [[3.054, 0.039, 3.627], [4.547, 2.857, 6.847], [6.047, 0.879, 8.837], [8.584, 2.521, 6.87], [1.756, 4.915, 2.742], [8.181, 8.545, 5.159], [1.237, 1.953, 6.392], [9.385, 1.582, 9.466], [0.923, 9.48, 0.705], [10.684, 2.875, 3.876], [10.108, 7.124, 7.081], [5.784, 8.655, 3.856], [0.285, 4.722, 8.982], [6.053, 0.266, 5.563], [2.867, 7.666, 7.721], [10.188, 6.34, 3.823], [8.603, 4.81, 2.103], [3.442, 0.145, 6.576], [5.348, 5.393, 7.524], [3.021, 0.987, 9.475], [6.62, 9.413, 10.516], [1.438, 8.461, 5.415]]}}, "run_times": ["melt and quench on the learned potential PET-MAD-S 1.6 (with VASP's single points, to correct its pressure), 6 runs (99 atoms): 2,118 to 3,341 s each on 16 vCPUs (AMD EPYC, Intel Xeon).", "r²SCAN+rVV10 relaxation in VASP, 6 runs (99 atoms): 461 to 2,356 s each on 16 vCPUs (AMD EPYC, Intel Xeon).", "r²SCAN response to a field in VASP, 4 runs (99 atoms): 1,636 to 2,398 s each on 16 vCPUs (AMD EPYC).", "r²SCAN+rVV10 force constants in VASP, 4 runs (99 atoms): 1,288 to 1,341 s each on 16 vCPUs (AMD EPYC, Intel Xeon).", "r²SCAN+rVV10 elastic constants in VASP, with no result: 1,596 s on 16 vCPUs (Intel Xeon).", "HSE06 levels in VASP, 4 runs (99 atoms): 215 to 334 s each on 16 vCPUs (AMD EPYC, Intel Xeon).", "r²SCAN optical spectrum in VASP, 4 runs (99 atoms): 1,592 to 1,666 s each on 16 vCPUs (AMD EPYC).", "r²SCAN+rVV10 elastic constants in VASP, 5 runs (99 atoms): 1,778 to 2,843 s each on 16 vCPUs (AMD EPYC, Intel Xeon)."]}